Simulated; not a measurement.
{"capacitor": "A film of polar (Pca2₁) Hf₀.₅Zr₀.₅O₂ (001), 8 cation planes thick, at the polar bulk's lattice, between Ta-ended TaN(111) electrodes, with 1/2 O removed and 1/2 F added for each outermost cation at the top face", "model": "It's a periodic stack at 0 K, which starts as one domain with abrupt, coherent interfaces, though the search may move their outermost anions. One slab of the electrode joins the film's top to the next image's bottom, which shorts the capacitor. The cell's area is 79.2 Å², each plane has 6 of the film's cations, and the electrodes are strained onto it. The alloy is one ordered arrangement, with the same composition in every layer, so its gap can differ from a random alloy's. Unless a change is named, the film starts stoichiometric, with each face ending in half of a plane of O, one for each outermost cation. Polarisation is counted from the cubic fluorite's, with every O kept between its two planes of cations.", "method": "Plane-wave PAW DFT in VASP 6.6.1 at 520 eV, with 2 irreducible k-points, Gaussian smearing of 0.15 eV and no spin. For each face the learned potential PET-MAD proposed structures, from a basin-hopping search of the registry and the outermost atoms' places, at one orientation of the electrode. Where it found several low ones, they were ranked by three DFT steps each, in a film of 6 cation planes whose middle was held as in the bulk. The whole stack's atoms and its third cell vector were then relaxed in r²SCAN+rVV10, with PET-MAD proposing the steps. Every other method is a single point on that structure. A barrier is the distance from the Fermi level to the film's band edge, extrapolated to its outermost cations along the straight line of the electrostatic potential at its middle's atoms, whose slope is the field. In a polar (001) fluorite that line is fitted with a tail from each face, which falls to 31% a plane, so its field is the one that the middle would have without the faces' distortions. r²SCAN+rVV10's edges are those of a crystal that repeats the film's middle, on a Γ-centred mesh and without spin–orbit coupling. Each other method's edges are those, moved by its difference from r²SCAN+rVV10 in the bulk. r²SCAN+rVV10, PBEsol, LDA and RPBE, whose gaps are too small, are each self-consistent in the whole stack, as is TASK, whose gap is wider. The values with HSE06's edges keep r²SCAN+rVV10's potential and Fermi level in the stack. The polarisation is the Berry phase of the crystal that repeats the middle, and the displacement field adds the electrons' response to the film's field, by PBEsol's optical permittivity. A layer's offset is null where it lacks a fifth or more of the bulk's anions. A contact is a pair within 1.2 times the sum of its covalent radii, and isn't a bond where anions lie between two metals.", "known_errors": "These ideal interfaces miss our marks against measured ones, which are rough, oxidised and full of defects. Our 52 barriers with HSE06's edges are a mean of 0.6 eV (28%) off, counting three that we couldn't calculate as wholly wrong, and their changes between electrodes 0.47 eV (94%), with 71% of signs right. In GaN the Fermi level always came out too near the valence band, by up to 1.2 eV. In our own tests, HSE06 in the whole stack differed from its edges alone by a mean of 0.15 eV, and by up to 0.7 (25%). An electrode twice as thick moved two stacks' barriers by up to 0.07 eV (3%), and Quantum ESPRESSO matched VASP's PBEsol barriers to a mean of 0.01 eV (under 1%). The barriers' changes on switching also miss our mark. Eight are a mean of 0.7 eV (130%) from measured ones, which is worse than guessing no change. SrRuO₃'s screening length on BaTiO₃ is 2.1 and 3.4 times two measured ones. An electrode twice as thick moved two stacks' changes by 0.05 eV (14 and 10%). The four built-in voltages that we checked against measurements were a mean of 1.3 V (about 190%) off, and two had the wrong sign. These energies have no measured values to be checked against. Faces of nearly the same energy can have very different barriers, and the search can miss a lower one. Between HfO₂, Hf₀.₅Zr₀.₅O₂ and ZrO₂ on one electrode, beyond the usual shift between those films, 30% of the barriers differed by over 0.25 eV (14% of their mean), and the worst by 2.5 eV, which can reverse the change on switching. So such a difference may come from the face that was found, and not from the film or electrode.", "numerical_checks": {"polarised_upwards": "The relaxation took 24 DFT points, and left a largest force of 0.010 eV/Å. With the faces' tails fitted, r²SCAN+rVV10's voltage across the film, as the top's barrier less the bottom's, is 0.72 V, where a plain line gives 0.56. A single point with spin ended with no moment over 0.05 µB. A finer k-mesh moves PBEsol's barriers by up to 0.003 eV (0.1% of its gap), and the voltage across the film from 0.635 to 0.639 V (by 1%).", "polarised_downwards": "The relaxation took 18 DFT points, and left a largest force of 0.032 eV/Å. With the faces' tails fitted, r²SCAN+rVV10's voltage across the film, as the top's barrier less the bottom's, is -0.56 V, where a plain line gives -0.36. A single point with spin, repeated with a tighter tolerance as it hadn't settled, ended with moments of up to 0.10 µB, on Ta, and an energy 0.006 eV a cell lower. A finer k-mesh moves PBEsol's barriers by up to 0.011 eV (0.3% of its gap), and the voltage across the film from -0.507 to -0.528 V (by 4%). Spin moves r²SCAN+rVV10's barriers by up to 0.009 eV (0.2% of its gap), and the voltage across the film from -0.560 to -0.559 V (by 0%)."}, "doubts": ["Some of these results are doubtful; see the notes after them."], "the_film's_bulk": {"lattice": "stress-free", "atoms_in_its_cell": 12, "that_cell's_r²SCAN+rVV10_edges_A": [5.245, 5.035, 5.057], "angles_deg": [90.0, 90.0, 90.0], "gaps_eV": {"r²SCAN+rVV10": 4.59, "PBEsol": 4.03, "LDA": 3.97, "RPBE": 4.14, "TASK": 5.33, "HSE06": 5.75}, "the_polar_phase's_r²SCAN+rVV10_polarisation_across_the_film_uC_per_cm2": 54.7, "its_PBEsol_optical_permittivity": 5.22}, "the_electrodes": {"crystal": "rock-salt TaN", "face": "Ta-ended TaN(111)", "r²SCAN+rVV10_bulk_a_b_c_A": [4.387, 4.387, 4.387], "principal_strains_to_fit_the_film_percent": [-2.4, -2.6], "atomic_planes": 7, "atoms_in_its_first_plane": {"Ta": 10}}, "on_switching": {"about": "Each polarity has its own lowest interfaces, so these include any change in their bonding or registry, which a real electrode may not follow. The effective screening length is ε₀ times the barrier's change over the displacement field's, and is negative where that bonding outweighs the imperfect screening.", "the_bottom_electrode": {"electron_barrier_with_the_polarisation_pointing_away_less_towards_it_eV": {"r²SCAN+rVV10": -0.91, "PBEsol": -0.81, "LDA": -0.83, "RPBE": -0.85, "TASK": -0.99, "the_methods_agree_in_sign": "yes", "PBEsol_on_a_finer_k-mesh": -0.83, "r²SCAN+rVV10_with_spin": -0.9}, "r²SCAN+rVV10_effective_screening_length_A": -0.065}, "the_top_electrode": {"electron_barrier_with_the_polarisation_pointing_away_less_towards_it_eV": {"r²SCAN+rVV10": -0.37, "PBEsol": -0.33, "LDA": -0.32, "RPBE": -0.36, "TASK": -0.46, "the_methods_agree_in_sign": "yes", "PBEsol_on_a_finer_k-mesh": -0.34, "r²SCAN+rVV10_with_spin": -0.38}, "r²SCAN+rVV10_effective_screening_length_A": -0.026}, "built-in_voltage_as_the_top's_electron_barrier_less_the_bottom's_interpolated_to_no_displacement_field_V": {"r²SCAN+rVV10": 0.07, "PBEsol": 0.05, "LDA": 0.05, "RPBE": 0.06, "TASK": 0.08, "the_methods_agree_in_sign": "too close to tell"}, "mean_of_the_two_electron_barriers_upwards_less_downwards_eV": {"r²SCAN+rVV10": -0.27, "PBEsol": -0.24, "LDA": -0.25, "RPBE": -0.24, "TASK": -0.26, "the_methods_agree_in_sign": "yes"}, "energy_polarised_upwards_less_downwards_J_per_m2": {"r²SCAN+rVV10": -0.4, "PBEsol": -0.28, "LDA": -0.2, "RPBE": -0.47, "the_methods_agree_in_sign": "yes", "PBEsol_on_a_finer_k-mesh": -0.28, "r²SCAN+rVV10_with_spin": -0.4}, "r²SCAN+rVV10_voltage_on_the_top_electrode_that_would_make_both_equally_stable_to_first_order_V": 0.33}, "what_the_change_does": {"about": "These are against the same capacitor with no change. The changed face was searched afresh, so they include any change in its reconstruction or registry, which can outweigh a small change's own effect. The O goes to O₂ and the F comes from F₂ at 0 K, with no zero-point energy or correction of the molecule's binding.", "without_the_change": "It stays polar, with 112% of the bulk's polarisation across its middle.", "polarised_upwards": {"outcome": "It stays polar, with 112% of the bulk's polarisation across its middle.", "shift_of_the_top's_electron_barrier_eV": {"r²SCAN+rVV10": -0.28, "PBEsol": -0.27, "LDA": -0.27, "RPBE": -0.27, "TASK": -0.28, "the_methods_agree_in_sign": "yes"}, "energy_of_the_change_eV_for_each_atom_replaced": {"r²SCAN+rVV10": 0.16, "PBEsol": 0.32, "LDA": 0.39, "RPBE": 0.22, "the_methods_agree_in_sign": "yes", "PBEsol_on_a_finer_k-mesh": 0.32, "r²SCAN+rVV10_with_spin": 0.16}}, "polarised_downwards": {"outcome": "It stays polar, with 108% of the bulk's polarisation across its middle.", "shift_of_the_top's_electron_barrier_eV": {"r²SCAN+rVV10": 0.19, "PBEsol": 0.16, "LDA": 0.17, "RPBE": 0.16, "TASK": 0.19, "the_methods_agree_in_sign": "yes"}, "energy_of_the_change_eV_for_each_atom_replaced": {"r²SCAN+rVV10": 0.82, "PBEsol": 0.79, "LDA": 0.72, "RPBE": 0.99, "the_methods_agree_in_sign": "yes", "PBEsol_on_a_finer_k-mesh": 0.79, "r²SCAN+rVV10_with_spin": 0.83}}}, "polarised_upwards": {"outcome": "It stays polar, with 112% of the bulk's polarisation across its middle.", "between_the_outermost_cation_planes_A": 17.59, "barriers_at_the_bottom_and_top_eV": {"HSE06's edges on r²SCAN+rVV10's line-up": {"for_electrons": [1.28, 2.0], "for_holes": [4.5, 3.78]}, "r²SCAN+rVV10": {"for_electrons": [0.85, 1.58], "for_holes": [3.76, 3.04]}, "PBEsol": {"for_electrons": [0.68, 1.32], "for_holes": [3.36, 2.73]}, "LDA": {"for_electrons": [0.65, 1.28], "for_holes": [3.35, 2.71]}, "RPBE": {"for_electrons": [0.73, 1.4], "for_holes": [3.43, 2.76]}, "TASK": {"for_electrons": [1.1, 1.92], "for_holes": [4.25, 3.43]}, "PBEsol_on_a_finer_k-mesh": {"for_electrons": [0.68, 1.32], "for_holes": [3.37, 2.73]}}, "upward_field_in_the_film_MV_per_cm": {"r²SCAN+rVV10": 4.1, "PBEsol": 3.6, "LDA": 3.6, "RPBE": 3.8, "TASK": 4.7}, "r²SCAN+rVV10_in_the_middle": {"upward_polarisation_of_its_structure_at_no_field_uC_per_cm2": 61.4, "upward_displacement_field_uC_per_cm2": 63.3, "strain_across_the_film_percent": -0.4}, "r²SCAN+rVV10_cation_planes_from_the_bottom": {"height_A": [0.0, 2.49, 5.01, 7.54, 10.06, 12.58, 15.08, 17.59], "cations'_offset_above_their_layer's_anions_A": [null, 0.31, 0.32, 0.32, 0.32, 0.33, 0.32, null], "that_offset_in_the_bulk_A": [0.29, 0.29, 0.29, 0.29, 0.29, 0.29, 0.29, 0.29], "states_at_the_Fermi_level_per_eV_and_cation": [0.17, 0.007, 0.00084, 8.4e-05, 5.3e-05, 0.00053, 0.0058, 0.13], "cations'_mean_Bader_charge_e": [2.32, 2.66, 2.67, 2.67, 2.67, 2.67, 2.66, 2.09]}, "r²SCAN+rVV10_interfaces": {"bottom": {"outermost_cations_to_the_electrode's_first_plane_A": 2.84, "that_plane's_buckling_A": 0.15, "outermost_non-metals'_heights_beyond_those_cations_A": {"O": [1.46, 1.46, 1.48, 1.52, 1.61, 1.66]}, "contacts_from_the_film_to_the_electrode": [{"pair": "O–Ta", "per_nm2": 22.7, "shortest_and_mean_A": [2.1, 2.19]}, {"pair": "Hf–Ta", "per_nm2": 13.9, "shortest_and_mean_A": [2.94, 3.55]}, {"pair": "Zr–Ta", "per_nm2": 11.4, "shortest_and_mean_A": [2.94, 3.35]}], "Bader_charge_of_the_electrode's_nearer_half_e_per_nm2": 5.01, "outermost_non-metals'_mean_Bader_charges_e": {"O": -1.36}, "search": "PET-MAD relaxed 192 structures, and DFT tried 3. In J/m² over the chosen one they had 0.03, 0.00, 0.03 in r²SCAN+rVV10, roughly, and -0.04, 0.00, 0.06 on PET-MAD."}, "top": {"outermost_cations_to_the_electrode's_first_plane_A": 2.58, "that_plane's_buckling_A": 0.54, "outermost_non-metals'_heights_beyond_those_cations_A": {"F": [0.31, 0.44, 0.45], "O": [0.28, 0.31, 0.45]}, "contacts_from_the_film_to_the_electrode": [{"pair": "O–Ta", "per_nm2": 3.8, "shortest_and_mean_A": [2.05, 2.07]}, {"pair": "F–Ta", "per_nm2": 3.8, "shortest_and_mean_A": [2.22, 2.26]}, {"pair": "Zr–Ta", "per_nm2": 13.9, "shortest_and_mean_A": [2.9, 3.26]}, {"pair": "Hf–Ta", "per_nm2": 15.1, "shortest_and_mean_A": [2.98, 3.37]}], "Bader_charge_of_the_electrode's_nearer_half_e_per_nm2": -0.05, "outermost_non-metals'_mean_Bader_charges_e": {"F": -0.81, "O": -1.33}, "search": "PET-MAD relaxed 192 structures, and DFT tried 4. In J/m² over the chosen one they had 0.00, 0.01, 0.20, 0.31 in r²SCAN+rVV10, roughly, and 0.00, 0.04, 0.07, 0.09 on PET-MAD."}}, "r²SCAN+rVV10_structure": {"formula": "O93Hf24Zr24F3Ta40N30", "cell_A": [[5.245, 0.0, 0.0], [0.005, 15.105, 0.0], [-0.753, -0.78, 31.077]], "only_these_atoms_are_printed": "those from 0.7 Å inside the outermost cations' planes to 3.7 Å outside", "atoms_x_y_z_A": "Ta 0.75 5.71 -2.91; Ta 3.41 7.22 -2.89; Ta 3.34 4.22 -2.88; Ta 3.37 10.20 -2.87; Ta 3.44 13.19 -2.85; Ta 0.80 11.73 -2.84; Ta 0.76 8.68 -2.84; Ta 3.39 1.20 -2.77; Ta 0.70 2.69 -2.76; Ta 0.74 14.73 -2.76; O 4.29 5.69 -1.66; O 4.35 11.59 -1.61; O 4.17 2.82 -1.52; O 4.24 8.75 -1.48; O 1.52 10.12 -1.46; O 1.47 4.30 -1.46; Zr 2.50 13.12 -0.06; Zr 2.52 2.93 -0.04; Hf 5.19 0.37 -0.03; Zr 2.58 8.10 -0.01; Hf 5.13 10.48 0.02; Hf 5.25 5.45 0.12; O 3.45 1.33 0.69; Hf 0.25 8.12 17.52; Hf 0.41 13.23 17.54; Zr 2.98 10.05 17.57; Zr 2.81 0.24 17.59; Zr 2.76 5.62 17.63; Hf 0.27 3.13 17.69; O 2.26 7.72 17.87; O 4.68 6.30 17.90; F 4.77 1.06 17.90; F 4.22 11.85 18.03; O 1.96 2.04 18.04; F 1.59 11.52 18.04; Ta 2.07 7.89 19.95; Ta 4.67 6.44 19.95; Ta 1.98 1.88 20.08; Ta 4.56 0.38 20.11; Ta 1.88 14.01 20.16; Ta 1.84 11.01 20.18; Ta 4.38 12.46 20.18; Ta 4.52 9.38 20.20; Ta 2.00 4.91 20.35; Ta 4.52 3.36 20.49"}}, "polarised_downwards": {"outcome": "It stays polar, with 108% of the bulk's polarisation across its middle.", "between_the_outermost_cation_planes_A": 17.61, "barriers_at_the_bottom_and_top_eV": {"HSE06's edges on r²SCAN+rVV10's line-up": {"for_electrons": [2.19, 1.63], "for_holes": [3.6, 4.16]}, "r²SCAN+rVV10": {"for_electrons": [1.77, 1.21], "for_holes": [2.86, 3.42]}, "PBEsol": {"for_electrons": [1.5, 0.99], "for_holes": [2.56, 3.07]}, "LDA": {"for_electrons": [1.47, 0.96], "for_holes": [2.53, 3.05]}, "RPBE": {"for_electrons": [1.58, 1.04], "for_holes": [2.6, 3.13]}, "TASK": {"for_electrons": [2.09, 1.46], "for_holes": [3.27, 3.89]}, "PBEsol_on_a_finer_k-mesh": {"for_electrons": [1.51, 0.98], "for_holes": [2.55, 3.08]}, "r²SCAN+rVV10_with_spin": {"for_electrons": [1.76, 1.2], "for_holes": [2.87, 3.43]}}, "upward_field_in_the_film_MV_per_cm": {"r²SCAN+rVV10": -3.2, "PBEsol": -2.9, "LDA": -2.9, "RPBE": -3.0, "TASK": -3.5}, "r²SCAN+rVV10_in_the_middle": {"upward_polarisation_of_its_structure_at_no_field_uC_per_cm2": -59.3, "upward_displacement_field_uC_per_cm2": -60.7, "strain_across_the_film_percent": -0.3}, "r²SCAN+rVV10_cation_planes_from_the_bottom": {"height_A": [0.0, 2.51, 5.02, 7.53, 10.06, 12.58, 15.11, 17.61], "cations'_offset_above_their_layer's_anions_A": [null, -0.31, -0.32, -0.31, -0.31, -0.31, -0.29, null], "that_offset_in_the_bulk_A": [-0.29, -0.29, -0.29, -0.29, -0.29, -0.29, -0.29, -0.29], "states_at_the_Fermi_level_per_eV_and_cation": [0.14, 0.0068, 0.00071, 5.3e-05, 6e-05, 0.00054, 0.012, 0.17], "cations'_mean_Bader_charge_e": [2.15, 2.66, 2.67, 2.67, 2.67, 2.67, 2.66, 2.35]}, "r²SCAN+rVV10_interfaces": {"bottom": {"outermost_cations_to_the_electrode's_first_plane_A": 2.55, "that_plane's_buckling_A": 0.48, "outermost_non-metals'_heights_beyond_those_cations_A": {"O": [0.3, 0.3, 0.46, 0.54, 0.99, 1.39]}, "contacts_from_the_film_to_the_electrode": [{"pair": "O–Ta", "per_nm2": 11.4, "shortest_and_mean_A": [2.02, 2.14]}, {"pair": "Zr–Ta", "per_nm2": 13.9, "shortest_and_mean_A": [2.88, 3.24]}, {"pair": "Hf–Ta", "per_nm2": 13.9, "shortest_and_mean_A": [2.91, 3.3]}], "Bader_charge_of_the_electrode's_nearer_half_e_per_nm2": 1.51, "outermost_non-metals'_mean_Bader_charges_e": {"O": -1.33}, "search": "PET-MAD relaxed 192 structures, and DFT tried 4. In J/m² over the chosen one they had 0.05, 0.47, 0.44, 0.00 in r²SCAN+rVV10, roughly, and -0.09, -0.09, -0.05, 0.00 on PET-MAD."}, "top": {"outermost_cations_to_the_electrode's_first_plane_A": 2.92, "that_plane's_buckling_A": 0.69, "outermost_non-metals'_heights_beyond_those_cations_A": {"F": [1.09, 1.16, 1.72], "O": [1.23, 1.47, 1.68]}, "contacts_from_the_film_to_the_electrode": [{"pair": "O–Ta", "per_nm2": 10.1, "shortest_and_mean_A": [2.08, 2.17]}, {"pair": "F–Ta", "per_nm2": 6.3, "shortest_and_mean_A": [2.09, 2.31]}, {"pair": "Hf–Ta", "per_nm2": 13.9, "shortest_and_mean_A": [2.99, 3.55]}, {"pair": "Zr–Ta", "per_nm2": 11.4, "shortest_and_mean_A": [3.1, 3.44]}], "Bader_charge_of_the_electrode's_nearer_half_e_per_nm2": 2.76, "outermost_non-metals'_mean_Bader_charges_e": {"F": -0.8, "O": -1.36}, "search": "PET-MAD relaxed 192 structures, and DFT tried 4. In J/m² over the chosen one they had 0.00, 0.02, 0.06, 0.03 in r²SCAN+rVV10, roughly, and 0.00, 0.02, 0.04, 0.06 on PET-MAD."}}, "r²SCAN+rVV10_structure": {"formula": "O93Hf24Zr24F3Ta40N30", "cell_A": [[5.245, 0.0, 0.0], [0.005, 15.105, 0.0], [0.19, -7.107, 30.956]], "only_these_atoms_are_printed": "those from 0.7 Å inside the outermost cations' planes to 3.7 Å outside", "atoms_x_y_z_A": "Ta 3.42 0.06 -2.82; Ta 0.89 7.61 -2.73; Ta 3.41 6.02 -2.69; Ta 0.83 1.59 -2.67; Ta 3.40 9.00 -2.56; Ta 0.84 10.59 -2.51; Ta 0.90 13.55 -2.43; Ta 3.39 11.91 -2.40; Ta 3.31 3.07 -2.35; Ta 0.70 4.51 -2.34; O 4.11 13.71 -1.39; O 0.80 9.05 -0.99; O 3.45 8.65 -0.54; O 1.25 13.76 -0.46; O 3.25 3.16 -0.30; O 0.64 4.41 -0.30; Zr 2.42 0.26 -0.12; Hf 5.04 7.45 -0.05; Zr 2.57 5.10 0.01; Hf 5.18 2.51 0.02; Zr 2.47 10.30 0.03; Hf 4.99 12.46 0.12; O 4.49 8.52 16.91; O 1.87 9.16 16.96; Zr 2.72 2.53 17.39; Hf 0.20 15.10 17.54; Hf 0.22 5.13 17.63; Zr 2.82 12.56 17.65; Hf 0.18 10.11 17.68; Zr 2.81 7.55 17.76; F 1.87 1.04 18.70; F 0.73 3.26 18.77; O 1.99 5.78 18.84; O 2.02 11.11 19.08; O 4.59 0.66 19.29; F 3.12 3.23 19.32; Ta 3.61 5.46 20.21; Ta 3.80 11.10 20.34; Ta 1.22 12.59 20.41; Ta 1.22 9.64 20.44; Ta 1.08 6.73 20.45; Ta 3.81 14.04 20.49; Ta 1.21 0.33 20.57; Ta 3.76 8.20 20.63; Ta 0.92 3.49 20.84; Ta 3.87 1.83 20.90"}}, "notes_on_the_results": {"doubts": ["With the film polarised upwards, the bottom electrode's plane 1, counted from the film, slid over the next by 1.7 Å, out of its crystal's stacking.", "In the capacitor that it's compared with, the bottom electrode's plane 1, counted from the film, slid over the next by 1.7 Å, out of its crystal's stacking."]}, "run_times": ["r²SCAN+rVV10 relaxation of the film's bulk crystal in VASP (12 atoms): 974 s on 32 vCPUs (AMD EPYC).", "r²SCAN+rVV10, PBEsol, LDA, RPBE, TASK band edges of the film's bulk crystal in VASP (12 atoms): 110 s on 32 vCPUs (AMD EPYC).", "HSE06 band edges of the film's bulk crystal in VASP (12 atoms): 2,856 s on 32 vCPUs (AMD EPYC).", "r²SCAN+rVV10 Berry phases and PBEsol optical permittivity of the film's bulk crystal in VASP (12 atoms): 1,084 s on 32 vCPUs (AMD EPYC).", "r²SCAN+rVV10 relaxation of an electrode's bulk crystal in VASP (8 atoms): 528 s on 16 vCPUs (AMD EPYC).", "r²SCAN+rVV10 relaxation and single points of a molecule in VASP, 2 runs (2 atoms): 257 to 313 s each on 16 vCPUs (AMD EPYC).", "search for an interface's structure with the learned potential PET-MAD, 4 runs (142 atoms): 635 to 872 s each on 32 vCPUs (AMD EPYC, Intel Xeon).", "first relaxation of a capacitor with the learned potential PET-MAD, 17 runs (178 to 214 atoms): 24 to 48 s each on 8 vCPUs (AMD EPYC, Intel Xeon).", "r²SCAN+rVV10 relaxation of a capacitor in VASP, with steps from PET-MAD, 22 runs (178 to 214 atoms): 2,702 to 8,603 s each on 32 vCPUs (AMD EPYC, Intel Xeon).", "r²SCAN+rVV10 single point of a capacitor in VASP, with Bader charges by critic2, 3 runs (214 atoms): 957 to 1,623 s each on 32 vCPUs (AMD EPYC, Intel Xeon).", "PBEsol, LDA, RPBE single points of a capacitor in VASP, 3 runs (214 atoms): 1,859 to 2,075 s each on 32 vCPUs (AMD EPYC, Intel Xeon).", "PBEsol single point of a capacitor in VASP, 3 runs (214 atoms): 1,735 to 2,198 s each on 32 vCPUs (AMD EPYC, Intel Xeon).", "r²SCAN+rVV10 single point of a capacitor with spin in VASP, 3 runs (214 atoms): 3,561 to 4,345 s each on 32 vCPUs (AMD EPYC, Intel Xeon).", "TASK single point of a capacitor in VASP, 3 runs (214 atoms): 1,400 to 1,673 s each on 32 vCPUs (AMD EPYC, Intel Xeon).", "r²SCAN+rVV10 band edges and Berry phase of a crystal that repeats the film's middle in VASP, 3 runs (12 atoms): 103 to 333 s each on 32 vCPUs (AMD EPYC, Intel Xeon).", "tighter r²SCAN+rVV10 single point of a capacitor with spin in VASP (214 atoms): 5,272 s on 32 vCPUs (Intel Xeon)."]}